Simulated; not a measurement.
{"formula": "Ba2Pd3AuSn4", "space_group": "P-4m2", "property": "Bader charges", "method": {"name": "r²SCAN, with Bader's analysis of the density", "program": "our DFT code", "known_error": "In our tests on over 100 crystals, our DFT code's and VASP's mean charges of an element differed by 0.01 e in the median, and by about 0.3 e at most, in perchlorates, where our DFT code's match a calculation with all the electrons."}, "notes": ["Sites are numbered by element in the order of the structure's list, and are given only where an element's atoms differ by 0.05 e or more.", "A Bader charge is not an oxidation state: in a salt it's usually smaller, and in an alloy it also counts how the atoms share the space.", "Our own script averages the atoms' charges, and gives any maximum of the density on a bond between two like atoms of a non-metal or metalloid to those atoms.", "Electrons between the atoms, as in an electride, count as an atom's unless the density has a maximum there.", "The values leave out spin–orbit coupling."], "structure": {"cell": {"a": 4.776, "c": 10.905}, "sites": [["Ba", "2g", 0, 0.5, 0.247], ["Pd", "1a", 0, 0, 0], ["Pd", "2g", 0, 0.5, 0.6236], ["Au", "1b", 0.5, 0.5, 0], ["Sn", "1c", 0.5, 0.5, 0.5], ["Sn", "1d", 0, 0, 0.5], ["Sn", "2g", 0, 0.5, 0.8747]], "relaxed_in": "r²SCAN", "starting_structure": "a calculated one from the Alexandria database"}, "values": {"mean_charges_e": {"Ba": 1.29, "Pd": -0.82, "Au": -0.9, "Sn": 0.2}, "charges_of_unlike_sites_e": {"Pd1": -0.66, "Pd2": -0.9, "Sn1": 0.17, "Sn2": 0.17, "Sn3": 0.23}, "mean_basin_volumes_Å3": {"Ba": 26.3, "Pd": 24.2, "Au": 26.3, "Sn": 24.3}}, "ground_state": {"method": "r²SCAN", "program": "our DFT code", "energy_above_hull_meV_per_atom": 7, "magnetic_order": "none"}, "run_times": {"this_property": ["Our DFT code, r²SCAN single point with Bader charges (10 atoms, 384 k-points): 53 s on 4 vCPUs (AMD EPYC)."]}}